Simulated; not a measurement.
{"formula": "Rb4VSe4", "space_group": "P4_2/nmc", "property": "relaxed structure and formation energy", "method": {"name": "r²SCAN+rVV10", "program": "dft"}, "notes": ["A learned potential took the relaxation's first steps, and DFT finished it. No distortion of lower symmetry was looked for, except any that an order of spins or orbitals brings, so the crystal may be unstable against one.", "The hull is built from a list of measured and predicted phases of these elements, in the same method. Most of those were relaxed by a learned potential and then loosely by DFT, which in a few left the potential's cell as it was.", "In our tests the cohesive energies of 22 transition metals missed by 0.4 eV per atom on average, and a compound carries its elements' errors in proportion.", "The formation energy is relative to bcc Rb, bcc V and trigonal Se.", "Our list of phases has no other structure of this formula, so none was compared.", "Without a U, the gap in r²SCAN+rVV10 of a compound with moments on an open d shell can be several times too narrow.", "r²SCAN+rVV10 can choose the wrong magnetic order, or give one to a crystal that really has none."], "caution": "Some of these results are doubtful; see the notes after them.", "values": {"formation_energy_eV_per_atom": -1.266, "energy_above_hull_meV_per_atom": 0, "cohesive_energy_eV_per_atom": 3.38, "band_gap_eV": 0.42, "gap_is_direct": true, "least_direct_gap_eV": 0.42, "density_g_per_cm3": 3.68, "volume_Å3_per_atom": 35.57, "magnetic_order": "ferromagnetic", "kind_of_order_is_decided_in_this_method": false, "net_moment_μB_per_formula_unit": 1.0, "dimensions_of_bonding": 3, "is_polar": false, "nearest_neighbours_Å": {"V–Se": 2.35, "Rb–Se": 3.47}, "neighbours": {"Rb": "6 Se (3 at 3.47, 2 at 3.50 and 1 at 3.79 Å) and 1 V at 3.60 Å [RbSe₆ octahedron, angles 62 to 105°]", "V": "4 Se at 2.35 Å [VSe₄ tetrahedron, angles 107 to 115°]", "Se": "1 V at 2.35 Å and 6 Rb (3 at 3.47, 2 at 3.50 and 1 at 3.79 Å)"}, "lowest_mixture_of_other_formulas": [{"formula": "Rb3VSe4", "space_group": "Pnma", "share_of_atoms": 0.593, "formation_energy_eV_per_atom": -1.274, "structure_is_from": "Alexandria"}, {"formula": "Rb2Se", "space_group": "Pnma", "share_of_atoms": 0.333, "formation_energy_eV_per_atom": -1.264, "structure_is_by_analogy": true}, {"formula": "VSe", "space_group": "P6_3/mmc", "share_of_atoms": 0.074, "formation_energy_eV_per_atom": -1.064, "structure_is_from": "the Materials Project"}], "energy_above_that_mixture_meV_per_atom": -11}, "structure": {"origin_choice": 2, "cell": {"a": 9.464, "c": 7.148}, "sites": [["Rb", "8g", 0.25, 0.0272, 0.595], ["V", "2a", 0.75, 0.25, 0.75], ["Se", "8g", 0.25, 0.5407, 0.0724]], "relaxed_in": "r²SCAN+rVV10", "before_relaxation": {"source": "a guess, made by putting other elements into another crystal's structure, and relaxing or resizing it with learned potentials", "space_group": "P4_2/nmc", "origin_choice": 2, "cell": {"a": 9.554, "c": 7.234}, "sites": [["Rb", "8g", 0.25, 0.0266, 0.5907], ["V", "2a", 0.75, 0.25, 0.75], ["Se", "8g", 0.25, 0.5422, 0.0712]]}}, "notes_on_the_results": {"notes": ["The Rb₂Se in the mixture lies 3 meV per atom below a measured form, which is in space group Fm-3m (COD 1535077).", "The relaxed crystal is itself among the listed phases, one built by analogy with a form of Rb₄CrSe₄.", "The magnetic order is undecided, since the lowest states are too close to rank with confidence. The spins lie 7.1 Å or more apart and hardly couple, so they would be paramagnetic at all but the lowest temperatures.", "The gap depends on the order: in r²SCAN+rVV10 and on the same k-points, another state, with opposed spins and no net moment, has a gap that is 0.06 eV wider.", "The band gap is direct, at Γ. Both edges of the gap belong to the majority spin. The conduction bands are as low at a point near k = (0.5, 0.5, 0.25), to within 0.01 eV. Here k is in the reciprocal axes of the conventional cell."], "on_the_method": {"known_error": "On compounds with a large volume per atom in our tests, it missed measured formation enthalpies by 0.06 eV per atom and volumes by 1.7% on average. Its competing phases and elements may have used any of our builds. Put on one zero, their energies agreed within 0.13 meV per atom in nine of ten, but about one magnetic run in fifty ended in another state."}}, "run_times": {"relaxation_and_ground_state": ["The learned potential PET-OMat, first guess at the structure, which DFT may not use (18 atoms): 7 s on 4 vCPUs (Intel Xeon).", "r²SCAN+rVV10 single point, 3 runs (18 atoms): from 20 s (36 k-points, light settings) to 36 s (32 k-points, spin-polarised, light settings) on 4 vCPUs (Intel Xeon), summing to 92 s.", "r²SCAN+rVV10 single point, 5 runs (spin-polarised): from 9 s (18 atoms, 36 k-points, light settings) to 41 s (36 atoms, 16 k-points, light settings) on 16 vCPUs, summing to 2.0 min.", "r²SCAN+rVV10 relaxation, 4 runs (spin-polarised): from 15 s (18 atoms, 36 k-points, 6 steps) to 54 s (36 atoms, 32 k-points, 2 steps) on 16 vCPUs, summing to 2.1 min.", "r²SCAN+rVV10 single point with band energies, 2 runs (18 atoms, 64 k-points, spin-polarised): 27 s (bands at 8 k-points) and 53 s (bands at 39 k-points) on 16 vCPUs (Intel Xeon).", "Together these used 94 vCPU-minutes."]}}